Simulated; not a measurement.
{"formula": "CsNa3P4O12·4H2O", "space_group": "Imm2", "property": "band gap under pressure", "method": {"name": "r²SCAN, from cells of slightly less and more volume with the shape and atoms relaxed, at 0 K", "program": "dft", "known_error": "In our tests of r²SCAN on nine mostly stiff crystals without moments, the gap's dE/d ln V was on average 1.0 eV from the measured one and its dE/dP 7 meV per GPa, though a soft crystal's error per GPa can be many times that."}, "notes": ["The remaining notes are on the crystal's structure and ground state.", "The gap in r²SCAN is typically 20 to 30% too narrow, by our tests."], "caution": "Some of these results are doubtful; see the notes after them.", "structure": {"cell": {"a": 7.765, "b": 14.376, "c": 6.949}, "sites": [["Cs", "2a", 0, 0, -0.0099], ["Na", "2b", 0, 0.5, 0.3217], ["Na", "4d", 0, 0.2795, 0.2729], ["H", "8e", 0.0993, 0.2444, 0.9038], ["H", "8e", 0.0989, 0.3598, 0.6557], ["P", "8e", 0.1952, 0.1018, 0.5039], ["O", "4c", 0.2016, 0, 0.4043], ["O", "4d", 0, 0.1066, 0.5802], ["O", "4d", 0, 0.2147, 0.9626], ["O", "4d", 0, 0.3696, 0.5718], ["O", "8e", 0.1962, 0.3953, 0.1789], ["O", "8e", 0.2215, 0.169, 0.3429]], "relaxed_in": "r²SCAN", "starting_structure": "a measured one from the Crystallography Open Database"}, "values": {"gap_slope_with_pressure_meV_per_GPa": 110, "gap_slope_with_log_volume_eV": -3.24, "least_direct_gap_slope_with_log_volume_eV": null, "hydrostatic_bulk_modulus_GPa": 29.4}, "ground_state": {"method": "r²SCAN", "program": "dft", "energy_above_hull_meV_per_atom": 33, "band_gap_eV": 5.89, "magnetic_order": "none"}, "notes_on_the_results": {"notes": ["With 2% less and more volume (steps of 0.02 in ln V), and the shape and atoms relaxed, the pressure changes by +0.62 and −0.55 GPa, which is a bulk modulus of 29.4 GPa. Each 1% of volume changes a by 0.21%, b by 0.28% and c by 0.51%.", "The r²SCAN gap changes by +65 meV when squeezed and by −65 meV when stretched, so dE/d ln V is −3.24 eV and dE/dP is 110.1 meV per GPa.", "The least direct gap changes by +55 meV when squeezed and by −73 meV when stretched. Those make no single slope. The squeezed side alone gives a dE/d ln V of −2.74 eV and the stretched side −3.65, and neither counts as a result."]}, "run_times": {"this_property": ["r²SCAN relaxation in a fixed cell, 6 runs (32 atoms, 120 k-points): from 15 s (1 step) to 56 s (8 steps) on 16 vCPUs (AMD EPYC), summing to 3.7 min.", "r²SCAN single point with band energies, 3 runs (32 atoms, 32 k-points, bands at 27 k-points): 12 to 21 s each on 16 vCPUs, summing to 45 s.", "Together these used 71 vCPU-minutes."]}}